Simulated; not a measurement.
{"fragment": "SiHCH2CHCH2", "formula": "SiC3H6", "face": "MnP-type RhSi(011)", "about": "Part of a network of reactions for the thermal atomic layer deposition of RhSi on itself. The slab was cut from the crystal at rev-vdW-DF2's lattice (a = 5.570, b = 3.107, c = 6.393 Å), and is 7.0 Å thick, with its lowest 50% of atoms held and Si outermost. In rev-vdW-DF2 it had the lowest surface energy of 38 endings of 9 low-index faces that aren't polar, each in its smallest cell, at chemical potentials midway between those of the film's equilibria with its two neighbouring solids. In rev-vdW-DF2's tests of this slab with Cl, CO and an adatom, a finer k-mesh than the energies' moved an energy of adsorption by up to 0.02 eV (1.2%), and more held layers by 0.05 eV (3.8%), where the percentages are of those energies' mean size. The film is taken to be this form of the crystal, though it may grow in another, or be amorphous.", "method": "Plane-wave PAW DFT. rev-vdW-DF2 made the structures and vibrations, from starts that learned potentials proposed, and r²SCAN+rVV10, optB88-vdW and RPBE are single points on those structures. optB88-vdW is close kin to rev-vdW-DF2, so their agreement shows little, and RPBE has no dispersion, so it binds large fragments too weakly. A star marks what is adsorbed. Each fragment is alone in its cell on a clean face, where a film that grows is crowded and rough. Energies are electronic, with no zero-point energy unless they say so. The slab is Rh48Si48, with its lowest 48 atoms held, in a cell of 1.58 nm² by 25 Å, with a dipole correction. Its k-mesh is 2×2 shifted for structures and 2×2 shifted for energies, which are extrapolated from a Gaussian smearing of 0.2 eV. Each energy had a search for lower electronic states. rev-vdW-DF2's also tested for a magnet, and the other methods have spin only where it found one. Free molecules and solids were relaxed in rev-vdW-DF2 too, in cells and meshes of their own, and each method has one cutoff for them and the slab. Atoms count as bonded within 1.22 times the sum of their covalent radii plus 0.1 Å, and hollows of different stacking aren't told apart. Wavenumbers are with the slab held still, so by the reduced mass the stretch of a bond to one of its atoms is too low, by up to about half where that atom is much the lighter.", "search": "The learned potential PET-MAD relaxed 112 starts, which were made by docking it at random sites. It then tried 64 changes to the lowest. Another learned potential relaxed 144 more starts. DFT relaxed 5 of the proposed structures.", "known_errors": ["Against 9 binding energies of H, O and small molecules on Ru, Rh and Ir, derived from measurements, the mean absolute error was 0.33 eV (29% of the mean size) in rev-vdW-DF2, 0.49 (43%) in r²SCAN+rVV10, 0.33 (29%) in optB88-vdW and 0.29 (25%) in RPBE. In rev-vdW-DF2, all of them were too strong. RPBE's error is mostly that of NH₃ and two alkanes, which it binds too weakly or not at all. In rev-vdW-DF2, 7 differences between them of over 0.2 eV (0.61 on average) were 25% off, and 100% had the right sign. So rev-vdW-DF2 missed our pass mark (0.2 eV and 25%, with differences under 50% off and 85% right in sign). Trends between faces are barely tested. No measured case had a halogen, a precursor or a large ligand, or was on Mo or a compound.", "A random 75 early fragments were searched again, about three times as hard and from another seed. In rev-vdW-DF2 that found a state over 0.1 eV lower (3% of a mean formation energy) in 6 of them, by at most 0.8 eV. The larger ones among them had had about 50 to 65 starts on PET-MAD, where later ones have 112."], "first_starts_that_became_something_else_on_PET-MAD": {"SiCH2CHCH2* + H*": 5, "cyclo[CH(CH2)CH2SiH]*": 4, "[CH2]1[CH]2[CH2][SiH]12*": 1, "CH2CHCH2* + SiH*": 1}, "formation_energy_eV": {"reaction": "3 CH4(g) + SiH4(g) → SiHCH2CHCH2* + 5 H2(g)", "rev-vdW-DF2": 1.22, "r²SCAN+rVV10": 1.43, "optB88-vdW": 1.29, "RPBE": 2.61, "range": "1.39 eV, 85% of their mean size (0.21 eV without RPBE)", "signs": "agree"}, "in_rev-vdW-DF2": {"bonded": "C to 1 Si (×2); Si to 2 Rh", "bonds_to_the_slab_Å": {"C1–Si(s)": [1.97], "C4–Si(s)": [1.98], "Si9–Rh(s)": [2.37, 2.4]}, "own_bonds_Å": {"C1–C4": 1.57, "C4–C6": 1.54, "C6–Si9": 1.9, "Si9–H10": 1.51}, "bader_charge_e": -0.65, "bader_charges_e": {"C1": -0.62, "C4": -0.55, "C6": -0.66, "Si9": 1.78}, "work_function_eV": {"clean": 4.84, "with_it": 4.58}, "d_band_centre_of_the_bonded_atoms_when_clean_eV": -2.06, "largest_move_of_a_slab_atom_Å": 0.38, "poses_and_their_eV_above_it_on_the_structures_mesh": [["C to 1 Si (×2); Si to 2 Rh", 0.0], ["C to 1 Rh; C to 1 Si; Si to 2 Rh", 0.14], ["C to 1 Si; Si to 2 Rh", 0.28], ["C to 1 Si; C to 1 Rh; Si to 2 Rh", 0.47], ["C to 1 Rh; C to 1 Si; Si to 1 Rh and 1 Si", 0.52]], "structure_Å": "C1 0.00 0.00 2.01; H2 0.05 0.72 2.85; H3 0.83 -0.71 2.16; C4 -1.38 -0.76 2.06; H5 -1.30 -1.59 2.78; C6 -2.51 0.20 2.47; H7 -2.30 0.66 3.45; H8 -3.47 -0.33 2.54; Si9 -2.62 1.54 1.12; H10 -2.12 2.84 1.70; Si(s) 0.37 0.89 0.29; Si(s) -1.85 -1.50 0.29; Rh(s) -1.76 0.72 -0.93; Rh(s) -4.38 1.70 -0.50"}, "run_times": ["a search for a fragment's poses with the learned potential PET-MAD (106 atoms): 572 s on 16 vCPUs (AMD EPYC).", "relaxations with a learned potential, and not DFT (106 atoms): 10 s on one shared H100.", "rev-vdW-DF2 relaxation of a slab, 6 runs (96 to 106 atoms): 34 to 306 s each on 16 vCPUs (AMD EPYC, Intel Xeon).", "rev-vdW-DF2 single point on a slab, with a search for lower electronic states, 3 runs (96 to 106 atoms): 30 to 404 s each on 16 vCPUs (AMD EPYC, Intel Xeon).", "r²SCAN+rVV10 single point on a slab, with a search for lower electronic states, 2 runs (96 to 106 atoms): 138 to 184 s each on 16 vCPUs (AMD EPYC).", "optB88-vdW single point on a slab, with a search for lower electronic states, 2 runs (96 to 106 atoms): 26 to 58 s each on 16 vCPUs (AMD EPYC, Intel Xeon).", "RPBE single point on a slab, with a search for lower electronic states, 2 runs (96 to 106 atoms): 19 to 28 s each on 16 vCPUs (AMD EPYC).", "rev-vdW-DF2 force constants of an adsorbate by finite differences in the DFT code, 2 runs (106 atoms): 679 to 934 s each on 16 vCPUs (AMD EPYC, Intel Xeon)."]}